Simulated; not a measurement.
{"subject": "A step of wet etching: the Si–O bond of Si(CH₃)₂(OH)–OSi(OH)₃, attacked in water by HF₂⁻ with NH₄⁺, with 3 further water molecules", "context": "The cluster is a free molecule that stands for one site of a low-k organosilicate, with no lattice to hold it. The etchant is met in buffered HF. Clusters and etchants are crossed systematically, so this needn't be a workable etch, and one step's rate isn't a film's etch rate.", "cluster_smiles": "C[Si:1](C)(O)[O:2][Si](O)(O)O", "etchant_smiles": "[F-:3].F.[NH4+]", "numbered_atoms": "1 is the centre, 2 leaves it, and 3 or an atom like it attacks. Protons on N, O, S and halogens are free to move, so the names are of the starting forms.", "total_charge": 0, "method": {"search": "A learned potential (OrbMol-v2), with a correction for the solvent that we fitted to DFT, searched at random for the complexes, intermediates and saddles, with protons passing directly or by way of the other molecules. It kept only paths on which the named etchant breaks the named bond, though a water may bind the centre too, and which leave the cluster's other bonds whole. So an attack by another of the molecules, on another bond or on a capping group may be faster. Most of that search ran on a quicker network that we taught to copy the potential, which then refined the lowest. All structures are closed shells, so no path by way of radicals, or of the solid's own electrons and holes, was searched.", "structures_and_vibrations": "B3LYP-D4 in PySCF, in a C-PCM continuum of water with SMD's radii (but at least 2 Å for metals), then converged the lowest candidates, followed each saddle downhill to both its ends by relaxations in short steps, and gave the vibrations, by differences of its forces. Its basis is def2-SVP on H to F, and def2-TZVP on heavier atoms without the main groups' f functions, with diffuse functions on N, chalcogens and halogens. Every structure, vibration and energy here is from DFT or beyond. ", "energies": "Final energies are single points by PySCF, in the def2-TZVPD basis with density fitting, in SMD's continuum of water at 25 °C, with SMD18's radii for Br and I and at least 2 Å for each metal. Elements past Kr have def2's scalar-relativistic core potentials, and there is no other relativity, no spin–orbit coupling and no counterpoise correction. The second continuum is C-PCM, with 1.2 times the van der Waals radii (1.32 Å for H, and at least 2.4 Å for metals) and no surface tensions. The values in a vacuum are on the same structures. There most ions with two or more negative charges don't bind their last electrons, which only the basis holds in. CCSD(T) is a composite estimate of its basis limit in a vacuum, with ωB97M-V's solvation energy added: Hartree–Fock in quadruple zeta, MP2's correlation extrapolated from triple and quadruple zeta (both by PySCF), and Psi4's DLPNO-CCSD(T) less its local MP2 in triple zeta, with its normal cut-offs, but for a tight one on pairs and looser ones on triples. The bases are jun-cc-pV(n+d)Z for H, B to F and Al to Cl, cc-pwCVnZ for the d block, and aug-cc-pwCVnZ less its highest diffuse shell for the heavier p block, with core potentials from Cu on. The d block's outer cores and the heavier p block's d shells are correlated, and other cores are frozen. On 14 small reactions of ours, the local approximation was 0.014 eV (0.6% of their mean size) from canonical CCSD(T) on average, and at most 0.04 eV (3%), and bound every complex a little too weakly.", "charges_and_bond_orders": "Charges, Wiberg's bond orders (both in intrinsic atomic orbitals) and frontier levels are ωB97M-V's in SMD. Atoms are numbered by their lines in that point's own structure, and angles are in degrees.", "free_energies": "A free energy adds to each method's energy the zero-point and thermal terms of a rigid rotor and harmonic oscillator, with Grimme's free-rotor entropy for soft modes, at 1 mol/L. Each state is the lowest arrangement that was found for it, with no symmetry number or entropy of conformers, so values are for one bond. Changes of conformer and of hydrogen bonds, the moves of protons away from an intermediate's centre or within the reactants' and products' complexes, and a metal's uptake of water are all taken to be fast.", "barriers_and_rates": "The barrier is the largest rise in free energy along the path, from the separate reactants, their complex, or any intermediate that is reached before that rise's top. B3LYP-D4, with estimated thermal terms, judges which minima off the path are so reached. But where such a minimum seemed deep enough to raise the barrier, and its way in lay within about 30 kJ/mol of that top, ωB97M-V at 25 °C settles it for all methods. Every method's barrier is along the path that is lowest by ωB97M-V, which needn't be its own lowest. Rates are Eyring's, with no tunnelling or recrossing. The continuum is that of pure water at 25 °C at every temperature, which is a rough stand-in for a hot or concentrated bath, and its own entropy is counted in the energy. Bringing molecules together costs a gas's entropy here, so a barrier from the separate reactants probably grows too fast with temperature, by roughly 15 kJ/mol in 100 K, and these rates give no reliable activation energy."}, "known_errors": "These calculations missed their check against measurements, in every method. On 31 measured rates of molecules in water, ωB97M-V's barriers are 13 kJ/mol (17%) off on average, which is over a hundredfold in rate. It orders 49 of 53 clearly different pairs of molecules' rates rightly, but its differences are about as far off as the measured ones are large. Against 19 etch rates of Si, Ge and their compounds, each taken as one site's barrier, it's 27 kJ/mol (30%) off, and orders only 16 of 21 clear pairs rightly, so it doesn't predict selectivities. Its 22 activation energies are 30 kJ/mol (51%) too low on average. No molecule tested an oxidation, fluoride's attack on Si, or any bond of Si or Ge but Si–O, and nothing tested HfO₂, ZrO₂, a low-k film or any III–V compound but AlN. For Si–O bonds, ωB97M-V's barriers are 13 kJ/mol (19%) too high on average for four methylsiloxanes with H₃O⁺ and OH⁻, but 30 (30%) too low against six etch rates of silica. In our own tests, three new searches in place of the one, with an earlier and less thorough way of following them up, moved 102 barriers by 4 kJ/mol (6%) on average, 13 of them by over 10, and by at most 26. Converging and vibrating the structures again in a triple-zeta basis on every atom moved 21 smaller cases' barriers by 1.2 kJ/mol (1.4%) on average, and by at most 4. The forces leave out the grid's response. Adding it, on a finer grid, moved 34 structures' free energies by 0.3 kJ/mol on average (0.4% of a typical barrier), and by at most 3.", "separate_reactants": {"about": "The zero of every level is the cluster alone at 1 mol/L, and the etchant together with its waters at 1 mol/L, each in the continuum. That leaves out the coming together of HF₂⁻ and NH₄⁺ from a dilute bath, whose free energy is +11 kJ/mol by ωB97M-V at 1 mol/L, from three waters round each.", "cluster": {"centre": "Si2", "centre's_charge": 1.74, "centre's_neighbours": [{"atoms": "Si2–O5", "group": "O(Si), which leaves", "length_ang": 1.662, "bond_order": 0.69, "charge": -1.02, "hydrogen_bonds_accepted": 0}, {"atoms": "Si2–C1", "group": "CH₃", "length_ang": 1.854, "bond_order": 0.81, "charge": -0.94, "angle_from_the_leaving_atom": 108}, {"atoms": "Si2–C3", "group": "CH₃", "length_ang": 1.847, "bond_order": 0.83, "charge": -0.92, "angle_from_the_leaving_atom": 108}, {"atoms": "Si2–O4", "group": "OH", "length_ang": 1.663, "bond_order": 0.75, "charge": -0.91, "hydrogen_bonds_accepted": 0, "angle_from_the_leaving_atom": 109}], "highest_filled_eV": -10.476, "lowest_empty_eV": 0.601}, "etchant_with_its_waters": {"molecules": "HF₂⁻ + NH₄⁺ + 3 H₂O", "highest_filled_eV": -11.541}}, "mechanism": "associative: the centre takes a new group, and the bond breaks afterwards", "lowest_path_found": [{"point": "the reactants' complex", "molecules": "Si₂C₂H₁₀O₅ + HF₂⁻ + NH₄⁺ + 3 H₂O", "free_energy_at_25_C_kJ_per_mol": {"ωB97M-V": 7.0, "PBE0-D3(BJ)": -1.7, "r²SCAN-D4": -4.5, "LC-ωPBE-D3(BJ)": 8.4, "ωB97M-V in C-PCM": 4.5}, "energy_without_thermal_terms_by_ωB97M-V_kJ_per_mol": -65.1, "centre": "Si2", "centre's_charge": 1.73, "centre's_neighbours": [{"atoms": "Si2–O5", "group": "O(Si), which leaves", "length_ang": 1.661, "bond_order": 0.69, "charge": -1.01, "hydrogen_bonds_accepted": 0}, {"atoms": "Si2–C1", "group": "CH₃", "length_ang": 1.854, "bond_order": 0.81, "charge": -0.93, "angle_from_the_leaving_atom": 108}, {"atoms": "Si2–C3", "group": "CH₃", "length_ang": 1.849, "bond_order": 0.83, "charge": -0.92, "angle_from_the_leaving_atom": 108}, {"atoms": "Si2–O4", "group": "OH", "length_ang": 1.662, "bond_order": 0.75, "charge": -0.91, "hydrogen_bonds_accepted": 1, "angle_from_the_leaving_atom": 108}]}, {"point": "saddle 1", "what": "Between the two ends of its descents, Si2–F10 forms.", "unstable_mode_per_cm": "127i", "that_mode_mostly_changes": ["Si2–F10"], "free_energy_at_25_C_kJ_per_mol": {"ωB97M-V": 67.7, "PBE0-D3(BJ)": 69.2, "r²SCAN-D4": 62.9, "LC-ωPBE-D3(BJ)": 73.0, "ωB97M-V in C-PCM": 65.3}, "energy_without_thermal_terms_by_ωB97M-V_kJ_per_mol": -8.4, "centre": "Si2", "centre's_charge": 1.69, "centre's_neighbours": [{"atoms": "Si2–O5", "group": "O(Si), which leaves", "length_ang": 1.649, "bond_order": 0.72, "charge": -1.0, "hydrogen_bonds_accepted": 0}, {"atoms": "Si2–C1", "group": "CH₃", "length_ang": 1.863, "bond_order": 0.82, "charge": -0.91, "angle_from_the_leaving_atom": 119}, {"atoms": "Si2–C3", "group": "CH₃", "length_ang": 1.861, "bond_order": 0.83, "charge": -0.9, "angle_from_the_leaving_atom": 116}, {"atoms": "Si2–O4", "group": "OH", "length_ang": 1.785, "bond_order": 0.53, "charge": -0.81, "hydrogen_bonds_accepted": 2, "angle_from_the_leaving_atom": 92}, {"atoms": "Si2–F10", "group": "F", "length_ang": 2.248, "bond_order": 0.19, "charge": -0.66, "hydrogen_bonds_accepted": 2, "angle_from_the_leaving_atom": 82}]}, {"point": "intermediate 1", "what": "an adduct", "molecules": "Si₂C₂H₁₀O₅F⁻ + HF + NH₄⁺ + 3 H₂O", "free_energy_at_25_C_kJ_per_mol": {"ωB97M-V": 58.0, "PBE0-D3(BJ)": 60.3, "r²SCAN-D4": 53.1, "LC-ωPBE-D3(BJ)": 63.1, "ωB97M-V in C-PCM": 55.1}, "energy_without_thermal_terms_by_ωB97M-V_kJ_per_mol": -17.6, "centre": "Si2", "centre's_charge": 1.69, "centre's_neighbours": [{"atoms": "Si2–O5", "group": "O(Si), which leaves", "length_ang": 1.67, "bond_order": 0.69, "charge": -1.0, "hydrogen_bonds_accepted": 0}, {"atoms": "Si2–C1", "group": "CH₃", "length_ang": 1.874, "bond_order": 0.81, "charge": -0.9, "angle_from_the_leaving_atom": 120}, {"atoms": "Si2–C3", "group": "CH₃", "length_ang": 1.87, "bond_order": 0.82, "charge": -0.9, "angle_from_the_leaving_atom": 117}, {"atoms": "Si2–O4", "group": "OH", "length_ang": 1.877, "bond_order": 0.44, "charge": -0.8, "hydrogen_bonds_accepted": 2, "angle_from_the_leaving_atom": 87}, {"atoms": "Si2–F10", "group": "F", "length_ang": 1.886, "bond_order": 0.36, "charge": -0.62, "hydrogen_bonds_accepted": 2, "angle_from_the_leaving_atom": 87}]}, {"point": "saddle 2", "what": "Between the two ends of its descents, Si2–O5 breaks and H34 moves from O14 to O5.", "unstable_mode_per_cm": "630i", "that_mode_mostly_changes": ["O5–H34", "O14–H34"], "free_energy_at_25_C_kJ_per_mol": {"ωB97M-V": 68.5, "PBE0-D3(BJ)": 64.9, "r²SCAN-D4": 55.3, "LC-ωPBE-D3(BJ)": 69.8, "ωB97M-V in C-PCM": 71.0}, "energy_without_thermal_terms_by_ωB97M-V_kJ_per_mol": -8.8, "centre": "Si2", "centre's_charge": 1.72, "centre's_neighbours": [{"atoms": "Si2–O5", "group": "O(Si), which leaves", "length_ang": 2.062, "bond_order": 0.32, "charge": -0.96, "hydrogen_bonds_accepted": 1}, {"atoms": "Si2–C1", "group": "CH₃", "length_ang": 1.871, "bond_order": 0.81, "charge": -0.91, "angle_from_the_leaving_atom": 88}, {"atoms": "Si2–C3", "group": "CH₃", "length_ang": 1.866, "bond_order": 0.81, "charge": -0.91, "angle_from_the_leaving_atom": 88}, {"atoms": "Si2–O4", "group": "OH", "length_ang": 1.712, "bond_order": 0.66, "charge": -0.84, "hydrogen_bonds_accepted": 2, "angle_from_the_leaving_atom": 83}, {"atoms": "Si2–F10", "group": "F", "length_ang": 1.732, "bond_order": 0.49, "charge": -0.66, "hydrogen_bonds_accepted": 0, "angle_from_the_leaving_atom": 173}], "other_changing_bonds": [{"atoms": "O5–H34", "length_ang": 1.244, "bond_order": 0.38}, {"atoms": "O14–H34", "length_ang": 1.181, "bond_order": 0.45}]}, {"point": "the products' complex", "molecules": "SiC₂H₇OF + SiH₄O₄ + F⁻ + NH₄⁺ + 3 H₂O", "free_energy_at_25_C_kJ_per_mol": {"ωB97M-V": 15.4, "PBE0-D3(BJ)": 9.5, "r²SCAN-D4": 4.8, "LC-ωPBE-D3(BJ)": 20.4, "ωB97M-V in C-PCM": 15.0}, "energy_without_thermal_terms_by_ωB97M-V_kJ_per_mol": -60.1, "centre": "Si2", "centre's_charge": 1.79, "centre's_neighbours": [{"atoms": "Si2–O5", "group": "OH(Si), which leaves", "length_ang": 5.157, "bond_order": 0, "charge": -0.94, "hydrogen_bonds_accepted": 0}, {"atoms": "Si2–C1", "group": "CH₃", "length_ang": 1.843, "bond_order": 0.83, "charge": -0.94}, {"atoms": "Si2–C3", "group": "CH₃", "length_ang": 1.846, "bond_order": 0.82, "charge": -0.94}, {"atoms": "Si2–O4", "group": "OH", "length_ang": 1.65, "bond_order": 0.76, "charge": -0.88, "hydrogen_bonds_accepted": 2}, {"atoms": "Si2–F11", "group": "F", "length_ang": 1.64, "bond_order": 0.61, "charge": -0.6, "hydrogen_bonds_accepted": 0}], "imaginary_modes_counted_as_real_per_cm": ["21i"]}], "barrier": {"at_25_C_kJ_per_mol": {"ωB97M-V": 68.5, "PBE0-D3(BJ)": 70.9, "r²SCAN-D4": 67.4, "LC-ωPBE-D3(BJ)": 73.0, "ωB97M-V in C-PCM": 71.0}, "range_over_the_methods_kJ_per_mol": 5.6, "that_range_as_percent_of_ωB97M-V's_barrier": 8, "by_ωB97M-V_it_runs": "from the separate reactants to saddle 2", "its_parts_by_ωB97M-V_kJ_per_mol": {"energy_in_a_vacuum": -29.2, "the_continuum": 20.4, "zero_point_energy": 14.0, "thermal_enthalpy": -7.1, "minus_T_times_entropy": 70.5}, "the_same_rise_by_the_structures'_B3LYP-D4_kJ_per_mol": 67.2}, "rates": [{"celsius": 25, "barrier_by_ωB97M-V_kJ_per_mol": 68.5, "log10_of_the_rate_per_second_with_1_mol_per_L_of_etchant_with_its_parts_together": {"ωB97M-V": 0.8, "PBE0-D3(BJ)": 0.4, "r²SCAN-D4": 1.0, "LC-ωPBE-D3(BJ)": 0.0, "ωB97M-V in C-PCM": 0.3}}, {"celsius": 80, "barrier_by_ωB97M-V_kJ_per_mol": 81.5, "log10_of_the_rate_per_second_with_1_mol_per_L_of_etchant_with_its_parts_together": {"ωB97M-V": 0.8, "PBE0-D3(BJ)": 0.8, "r²SCAN-D4": 1.8, "LC-ωPBE-D3(BJ)": 0.3, "ωB97M-V in C-PCM": 0.4}}], "net_reaction": {"about": "That bond's reaction with the neutral reagent, between separate molecules in the continuum with no explicit water, each at 1 mol/L but for water, which is pure. Against eight measured equilibria, ωB97M-V's net reactions are 28 kJ/mol (109%) too favourable for the four in which HF replaces a borate's OH, and 6 (47%) off on average for the rest. Against the NBS tables (Wagman et al., J. Phys. Chem. Ref. Data 11, Suppl. 2, 1982), ωB97M-V in SMD hydrates a lone HF 14 kJ/mol (43%) too weakly, and a water 4 kJ/mol (16%) too strongly, which by itself makes the side with HF too high.", "smiles": "C[Si](C)(O)O[Si](O)(O)O + F >> C[Si](C)(O)F + O[Si](O)(O)O", "free_energy_at_25_C_kJ_per_mol": {"ωB97M-V": -39.1, "PBE0-D3(BJ)": -37.1, "r²SCAN-D4": -41.9, "LC-ωPBE-D3(BJ)": -35.7, "CCSD(T)": -37.4, "ωB97M-V in C-PCM": -36.4}, "energy_without_thermal_terms_by_ωB97M-V_kJ_per_mol": -28.6}, "other_saddles_or_held_points": {"about": "These are the structures' own B3LYP-D4 energies, with no thermal terms, above the reactants' complex. None is on the paths above.", "list": [{"between": ["the reactants' complex", "an adduct"], "is_a_saddle": true, "energy_kJ_per_mol": 60.3, "changing_bonds_ang": ["Si–F 2.27", "O–H 1.21", "F–H 1.14"]}]}, "starts_in_the_search": 10610, "series": ["Si–OSi(OH)₃, with OH or CH₃ on the centre, in which what changes is the number of CH₃ groups on the centre", "Si(CH₃)₂(OH)–OSi(OH)₃ with each etchant"], "structures_ang": {"the separate cluster": ["C -1.664 -0.910 -0.909", "Si -0.619 0.606 -0.690", "C -1.565 2.160 -0.373", "O 0.305 0.890 -2.043", "O 0.395 0.354 0.603", "Si 1.507 -0.629 1.241", "O 2.717 0.199 1.962", "O 0.925 -1.511 2.490", "O 2.026 -1.560 -0.007", "H -2.238 -1.118 0.008", "H -1.037 -1.790 -1.127", "H -2.376 -0.781 -1.740", "H -0.884 3.019 -0.255", "H -2.253 2.375 -1.207", "H -2.163 2.066 0.548", "H 0.799 0.147 -2.421", "H 3.251 0.804 1.426", "H 0.165 -2.091 2.334", "H 2.707 -2.229 0.160"], "the reactants' complex": ["C 1.345 -0.557 -3.566", "Si 0.022 0.351 -2.638", "C -0.934 1.565 -3.654", "O -1.079 -0.714 -1.992", "O 0.748 1.172 -1.390", "Si 1.150 1.190 0.176", "O 1.666 -0.315 0.558", "O -0.166 1.652 1.023", "O 2.309 2.313 0.475", "F -1.803 -2.039 1.926", "F -0.562 -1.308 3.704", "N -2.492 0.166 0.329", "O 2.040 -1.057 3.074", "O -0.026 -2.416 -0.170", "O -0.363 1.375 3.642", "H 1.860 -1.273 -2.905", "H 0.916 -1.117 -4.413", "H 2.096 0.146 -3.961", "H -1.432 1.060 -4.498", "H -1.705 2.063 -3.045", "H -0.265 2.338 -4.064", "H -0.717 -1.439 -1.412", "H 1.860 -0.560 1.509", "H -0.176 1.587 2.023", "H 3.203 2.157 0.135", "H -1.202 -1.687 2.796", "H -2.225 -0.128 -0.631", "H -2.427 -0.657 0.958", "H -1.790 0.867 0.642", "H -3.437 0.560 0.343", "H 2.504 -1.906 3.126", "H 1.114 -1.246 3.357", "H 0.656 -1.762 0.103", "H -0.677 -2.389 0.562", "H -0.451 0.398 3.743", "H 0.438 1.609 4.136"], "saddle 1": ["C 0.638 -1.734 -1.164", "Si 0.109 0.037 -1.395", "C 0.657 1.009 -2.885", "O -1.601 -0.258 -1.814", "O -0.304 0.922 -0.066", "Si -0.528 1.059 1.531", "O -2.120 1.269 1.855", "O 0.270 2.355 2.101", "O 0.042 -0.279 2.306", "F 2.188 0.520 -0.689", "F -3.005 1.712 -2.219", "N 2.691 -0.849 1.476", "O -1.549 -2.427 1.978", "O -3.148 -0.856 0.385", "O 2.283 2.866 0.407", "H 1.718 -1.877 -1.305", "H 0.101 -2.385 -1.873", "H 0.373 -2.070 -0.148", "H 0.767 2.073 -2.618", "H 1.633 0.656 -3.248", "H -0.073 0.936 -3.706", "H -1.740 -0.869 -2.555", "H -2.697 0.603 1.415", "H 1.051 2.636 1.548", "H -0.509 -1.107 2.240", "H -2.430 0.911 -2.059", "H 2.905 -1.835 1.299", "H 2.601 -0.316 0.559", "H 3.429 -0.444 2.060", "H 1.772 -0.767 1.959", "H -2.229 -1.991 1.409", "H -2.019 -2.674 2.789", "H -2.666 -0.715 -0.467", "H -4.066 -1.051 0.146", "H 3.161 2.962 0.804", "H 2.294 1.979 -0.054"], "intermediate 1": ["C 0.591 -1.739 -1.176", "Si 0.247 0.092 -1.373", "C 0.575 1.005 -2.973", "O -1.558 -0.201 -1.794", "O -0.295 0.988 -0.072", "Si -0.541 1.109 1.518", "O -2.140 1.268 1.843", "O 0.204 2.430 2.113", "O 0.068 -0.215 2.293", "F 1.998 0.472 -0.785", "F -2.931 1.736 -2.186", "N 2.677 -0.859 1.492", "O -1.485 -2.392 2.006", "O -3.059 -0.880 0.350", "O 2.397 2.779 0.556", "H 1.654 -1.986 -1.313", "H -0.003 -2.340 -1.882", "H 0.300 -2.053 -0.160", "H 0.086 1.993 -2.932", "H 1.644 1.160 -3.171", "H 0.132 0.464 -3.825", "H -1.683 -0.803 -2.543", "H -2.690 0.588 1.390", "H 1.041 2.666 1.635", "H -0.470 -1.053 2.243", "H -2.334 0.913 -2.026", "H 2.857 -1.862 1.383", "H 2.619 -0.401 0.557", "H 3.425 -0.438 2.051", "H 1.751 -0.709 1.955", "H -2.155 -1.978 1.408", "H -1.970 -2.615 2.815", "H -2.554 -0.701 -0.490", "H -3.963 -1.101 0.081", "H 3.254 2.702 1.002", "H 2.312 1.960 0.015"], "saddle 2": ["C -0.846 -2.417 -2.183", "Si 0.455 -1.085 -2.001", "C 2.095 -1.414 -1.172", "O 0.020 0.543 -2.304", "O -0.319 -0.663 -0.137", "Si -1.838 -0.170 0.210", "O -2.907 -1.408 0.383", "O -1.931 0.533 1.682", "O -2.318 0.843 -0.989", "F 1.043 -1.231 -3.624", "F 1.852 1.775 1.736", "N 1.296 2.535 -0.750", "O -0.641 -0.823 3.730", "O 1.192 -0.621 1.758", "O -0.529 2.710 2.226", "H -0.596 -3.102 -3.008", "H -0.961 -3.003 -1.260", "H -1.825 -1.966 -2.420", "H 1.993 -2.170 -0.380", "H 2.839 -1.768 -1.900", "H 2.483 -0.497 -0.701", "H 0.175 0.795 -3.227", "H -3.006 -2.030 -0.352", "H -1.425 1.380 1.861", "H -1.597 0.960 -1.651", "H 1.508 0.354 1.790", "H 0.807 1.782 -1.284", "H -0.633 2.951 3.159", "H 2.141 2.811 -1.260", "H 0.677 3.349 -0.677", "H -0.982 -1.716 3.895", "H -1.285 -0.408 3.112", "H 0.624 -0.761 2.564", "H 0.471 -0.674 0.823", "H 0.412 2.398 2.131", "H 1.554 2.205 0.222"], "the products' complex": ["C -3.044 2.650 0.220", "Si -2.595 0.870 0.397", "C -3.146 0.024 1.943", "O -0.965 0.733 0.182", "O 2.106 0.020 2.338", "Si 2.010 -1.181 1.240", "O 0.408 -1.426 0.944", "O 2.828 -0.841 -0.132", "O 2.716 -2.539 1.820", "F 2.816 1.571 -0.858", "F -3.291 0.069 -0.853", "N 0.626 0.922 -2.214", "O 1.657 -1.799 -2.447", "O -0.298 -3.056 -1.028", "O 1.241 2.282 1.132", "H -2.599 3.237 1.039", "H -2.671 3.053 -0.736", "H -4.137 2.784 0.252", "H -2.709 0.519 2.825", "H -4.244 0.056 2.037", "H -2.827 -1.031 1.946", "H -0.503 -0.094 0.493", "H 0.139 -2.099 0.253", "H 2.880 0.134 -0.421", "H 2.269 -3.028 2.526", "H 1.855 2.141 0.364", "H 0.315 1.510 -2.993", "H 0.821 -0.038 -2.545", "H -0.099 0.891 -1.473", "H 1.513 1.297 -1.781", "H 2.256 -2.196 -3.098", "H 2.217 -1.549 -1.674", "H 0.393 -2.745 -1.663", "H -0.104 -3.993 -0.874", "H 0.381 1.940 0.813", "H 1.784 0.910 2.027"]}, "run_times": ["search by a learned potential (OrbMol-v2) plus a model of solvation (36 atoms): 1,088 s on 32 vCPUs (AMD EPYC).", "convergence of saddles, with the descents to their ends, by B3LYP-D4 in C-PCM water, in PySCF, 4 runs (36 atoms): 1,150 to 2,563 s each on 16 vCPUs (AMD EPYC, Intel Xeon).", "relaxation of the lowest candidates by B3LYP-D4 in C-PCM water, in PySCF, 3 runs (36 atoms): 497 to 1,026 s each on 16 vCPUs (AMD EPYC, Intel Xeon).", "vibrations by B3LYP-D4 in C-PCM water, in PySCF, 5 runs (36 atoms): 958 to 1,651 s each on 32 vCPUs (AMD EPYC).", "search by a learned potential (OrbMol-v2) plus a model of solvation, 3 runs (12 to 19 atoms): 17 to 483 s each on 16 vCPUs (AMD EPYC).", "relaxation of the lowest candidates by B3LYP-D4 in C-PCM water, in PySCF (19 atoms): 268 s on 8 vCPUs (AMD EPYC).", "vibrations by B3LYP-D4 in C-PCM water, in PySCF, 2 runs (17 to 19 atoms): 161 to 309 s each on 16 vCPUs (AMD EPYC, Intel Xeon).", "relaxation of the lowest candidates by B3LYP-D4 in C-PCM water, in PySCF, 4 runs (2 to 17 atoms): 12 to 150 s each on 4 vCPUs (AMD EPYC).", "search by a learned potential (OrbMol-v2) plus a model of solvation, 2 runs (2 to 9 atoms): 11 to 208 s each on 4 vCPUs (AMD EPYC).", "vibrations by B3LYP-D4 in C-PCM water, in PySCF, 3 runs (2 to 12 atoms): 7 to 175 s each on 4 vCPUs (AMD EPYC).", "def2-TZVPD single points in PySCF, in four functionals in SMD water, and in ωB97M-V also in C-PCM and a vacuum, 5 runs (36 atoms): 985 to 1,615 s each on 8 vCPUs (AMD EPYC, Intel Xeon).", "def2-TZVPD single points in PySCF, in four functionals in SMD water, and in ωB97M-V also in C-PCM and a vacuum, 5 runs (2 to 19 atoms): 11 to 673 s each on 4 vCPUs (AMD EPYC, Intel Xeon)."]}